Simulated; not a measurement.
{"formula": "K2Te", "space_group": "Fm-3m", "property": "relaxed structure and ground state", "method": {"name": "rev-vdW-DF2", "program": "VASP 6.6.1", "in_general": "The crystal is relaxed with density functional theory in VASP, a plane-wave PAW code, using rev-vdW-DF2, a nonlocal van der Waals functional, with spin. DFT starts from a learned potential's guess (PET-MAD or PET-OMat) where that lies near the starting structure, and from the starting structure too where the guess goes far. A few collinear magnetic orders are tried wherever a moment survives, and the relaxation keeps the starting symmetry unless such an order lowers it. All this is at 0 K, for perfectly ordered crystals, without zero-point energy, spin–orbit coupling or a Hubbard U. VASP gives the energies, forces and stresses, and our own optimiser moves the atoms and the cell, with the stress corrected for the finite cutoff.", "caveats": ["Spin–orbit coupling, which is left out, may narrow this gap. In our tests on 257 tellurides, pooled over methods from PBE and r²SCAN to hybrids and G₀W₀, it took 0.2 eV off the gap in the median, and up to 0.6."]}, "values": {"volume_Å3_per_atom": 44.75, "density_g_per_cm3": 2.55, "formation_energy_eV_per_atom": -1.043, "band_gap_eV": 2.05, "least_direct_gap_eV": 2.11, "magnetic_order": "none"}, "structure": {"cell": {"a": 8.128}, "sites": [["K", "8c", 0.25, 0.25, 0.25], ["Te", "4a", 0, 0, 0]], "relaxed_in": "rev-vdW-DF2", "starting_structure": "a measured one from the Crystallography Open Database", "before_relaxation": {"space_group": "Fm-3m", "cell": {"a": 8.152}, "sites": [["K", "8c", 0.25, 0.25, 0.25], ["Te", "4a", 0, 0, 0]]}}, "measured": ["Measured at an unlisted temperature: a = 8.152 Å (Zintl et al., Zeitschrift für Elektrochemie und angewandte physikalische Chemie 40, 588, 1934; COD 1011377). Cells that old were often given in kX units, and so may be 0.2% too short. The relaxed volume is 0.9% smaller."], "notes_on_the_results": {"notes": ["Relaxed K₂Te: space group Fm-3m, 3 atoms in the primitive cell, 44.75 Å³ per atom, 2.55 g/cm³", "Neighbours: K has 4 Te at 3.52 Å [KTe₄ tetrahedron]. Te has 8 K at 3.52 Å [TeK₈ cube].", "Formation energy: −1.043 eV per atom, from bcc K (space group Im-3m) and trigonal Te (space group P3_121).", "Magnetism: no moments survive from a start with parallel spins.", "Band gap (rev-vdW-DF2): 2.05 eV, indirect, from L to Γ. The least direct gap is 2.11 eV, at Γ. Spin–orbit coupling, which is left out, may narrow this gap. In our tests on 257 tellurides, pooled over methods from PBE and r²SCAN to hybrids and G₀W₀, it took 0.2 eV off the gap in the median, and up to 0.6."]}, "run_times": {"this_calculation": ["VASP, rev-vdW-DF2 single point (3 atoms, 4×4×4 k-mesh, spin-polarised, light settings): 24 s on 16 vCPUs (AMD EPYC).", "The learned potential PET-OMat, finite-difference Hessian to precondition DFT's relaxation, 2 runs (3 atoms): 8 to 13 s each on 4 vCPUs (AMD EPYC).", "VASP, rev-vdW-DF2 relaxation, 2 runs (3 atoms, 3 steps): 77 s (6×6×6 k-mesh) and 84 s (4×4×4 k-mesh) on 16 vCPUs (AMD EPYC).", "VASP, rev-vdW-DF2 single point with band energies (3 atoms, 4×4×4 k-mesh, bands at 44 k-points): 32 s on 16 vCPUs (AMD EPYC).", "Together these used 59 vCPU-minutes."]}}